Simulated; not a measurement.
{"material": "P-3m1 SiTe₂(0001) on P6/mmm LaCu₂(0001)", "family": "joints between two conductors", "design": {"substrate": "LaCu2", "film": "SiTe2", "fit": 1}, "method": "One abrupt interface between two stoichiometric slabs in vacuum, at 0 K, with the film strained to the substrate. Indices are on the axes of each space group's standard setting. Each crystal was relaxed beforehand in r²SCAN+rVV10 in VASP. The learned potential PET-MAD ranked its faces and endings, and with D3 chose the arrangement, and but for magnetic metals and some other magnets set the film's thinning and inner displacements and each slab's far face, which DFT holds as they are. r²SCAN+rVV10 in our DFT code (PAW, 480 eV, dipole correction) relaxed up to 6 Å on each side of the interface, and the same atoms of each slab alone, for up to three pairs of endings. The values are those of the pair with the highest work of separation less the cost of its two cuts, which is the potential's less what the bare slabs gain in DFT.", "check_against_measurements": {"summary": "The works were compared with published values for 30 pairs. The 6 pairs of solid elements, whose values rest on estimated surface energies, were 0.27 J/m² off (root mean square), but the 24 of a metal on a carbide, nitride or boride, mostly measured as liquid drops and then raised by 28% (the median by which the solid metals' calculated surface energies exceed their liquids' measured surface tensions), were 1.3 J/m² too high on average, and their differences hardly beat predicting none (1.15 against 1.26 J/m²). The work functions of 41 faces, nearly all of elements, were 0.31 eV off, and 0.11 eV too low on average. Works between other compounds, and the distance, are unchecked. About a fifth of the library was added after this comparison: most of its magnets, ordered alloys and semimetals, every crystal of over 24 atoms, and those with Pr, Nd or a noble gas.", "properties": {"work of separation": {"bar": "missed, with an error in a change of 1.18 J/m², against a bar of 0.45 and 1.44 for predicting no change", "least_change_taken_as_resolved": "1.45 J/m²"}, "contact potential": {"bar": "missed, with an error in a change of 0.41 eV, against a bar of 0.30 and 0.82 for predicting no change", "least_change_taken_as_resolved": "0.45 eV"}}}, "warnings": ["Nothing tests how far the two crystals would react in time, or whether this interface could be grown. Other faces, endings or oxygen contents can give very different values."], "substrate": {"formula": "LaCu2", "space_group": "P6/mmm", "lattice_lengths_A": [4.283, 4.283, 3.848], "face": "(0001)", "cells_in_the_ending": 1, "outer_planes_before_relaxing": "La, Cu₂ at 1.9 Å", "on_the_relaxed_bare_face": "each element's outermost atom lies at a depth of 0.0 Å for La and 1.7 Å for Cu", "bare_work_function_eV": 2.75}, "film": {"formula": "SiTe2", "space_group": "P-3m1", "lattice_lengths_A": [3.786, 3.786, 6.783], "face": "(0001)", "cells_in_the_ending": 1, "outer_planes_before_relaxing": "Te, Si at 1.6 Å", "on_the_relaxed_bare_face": "each element's outermost atom lies at a depth of 0.0 Å for Te and 1.6 Å for Si", "note": "The lattice lengths are the unstrained crystal's, and the bare levels the strained film's.", "bare_work_function_eV": 5.02}, "fit": "9 cells of SiTe₂(0001) on 7 of LaCu₂(0001), with [2-1-10] along [5-4-10], in 111.2 Å² and 117 atoms; the film is strained by −0.2% and −0.2% in the plane and +0.5% along its normal", "values": {"work_of_separation_J_per_m2": 1.93, "shortest_distance_across_A": 3.06, "contact_potential_eV": 2.27}, "standard_errors": {}, "definitions": {"work_of_separation_J_per_m2": "The energy to part the interface into two relaxed slabs, with the film still strained.", "shortest_distance_across_A": "The shortest distance between an atom of the substrate and one of the film.", "contact_potential_eV": "The film's work function less the substrate's, on the bare faces that join."}, "search": ["the learned potential PET-MAD, with D3's dispersion, relaxed 32 placings of 2 pairs of endings, and has a work of separation of 2.12 J/m² for this one", "LaCu₂ ends, before relaxing and in one cell of its face, in La, Cu₂ at 1.9 Å", "SiTe₂ ends, before relaxing and in one cell of its face, in Te, Si at 1.6 Å"], "other_endings": ["in the same DFT with LaCu₂ ending in Cu₂, La at 1.9 Å, which ranks 0.38 J/m² behind: contact potential +0.69 eV and work of separation 1.55 J/m², with a bare work function of 4.33 eV for LaCu₂ and Te–Cu nearest across (its joined cell's furthest atom, of Cu, moved 1.83 Å; less sure, for a rearranged joined cell, the start of a reaction or of mixing and a slab that may have changed form)"], "bonding": "shortest distance across 3.06 Å (Te–La, the film's atom first); contacts within 1.17 times their covalent radii and 0.7 Å of both atoms' shortest: Te–La 17.1 per nm² at 3.06–3.47 Å", "structure": {"cell_A": [[-2.142, 11.128, 0.0], [-8.567, -7.419, 0.0], [0.0, 0.0, 35.84]], "symbols": "Cu Cu La Cu Cu La Cu Cu La Cu Cu La Cu Cu La Cu Cu La Cu Cu La Cu Cu La Cu Cu La Cu Cu La Cu Cu La Cu Cu La Cu Cu La Cu Cu La Cu Cu La Cu Cu La Cu Cu La Cu Cu La Cu Cu La Cu Cu La Cu Cu La Te Si Te Te Si Te Te Si Te Te Si Te Te Si Te Te Si Te Te Si Te Te Si Te Te Si Te Te Si Te Te Si Te Te Si Te Te Si Te Te Si Te Te Si Te Te Si Te Te Si Te Te Si Te", "substrate_atoms": 63, "positions_from_the_learned_potential_A": [[-6.42, -1.23, 7.03], [-4.28, -2.46, 7.03], [-6.42, -3.7, 8.79], [-6.43, -1.23, 10.71], [-4.28, -2.47, 10.71], [-6.44, -3.72, 12.58], [-6.41, -1.25, 14.5], [-4.32, -2.45, 14.51], [-6.65, -3.85, 16.41], [-8.56, 2.48, 7.03], [-6.42, 1.25, 7.03], [-8.56, 0.0, 8.79], [-8.57, 2.48, 10.71], [-6.42, 1.24, 10.71], [-8.57, -0.0, 12.58], [-8.56, 2.4, 14.47], [-6.36, 1.21, 14.47], [-8.37, -0.1, 16.4], [-4.28, 2.48, 7.03], [-2.14, 1.25, 7.03], [-4.28, 0.0, 8.79], [-4.28, 2.48, 10.71], [-2.14, 1.24, 10.71], [-4.28, 0.0, 12.59], [-4.23, 2.52, 14.46], [-2.11, 1.24, 14.51], [-4.11, 0.14, 16.43], [-6.42, 6.19, 7.03], [-4.28, 4.95, 7.03], [-6.42, 3.71, 8.79], [-6.43, 6.19, 10.71], [-4.28, 4.95, 10.71], [-6.44, 3.7, 12.58], [-6.51, 6.21, 14.46], [-4.3, 5.03, 14.45], [-6.41, 3.72, 16.14], [-8.56, -4.94, 7.03], [-8.56, 4.95, 7.03], [-10.7, 3.71, 8.79], [-8.57, -4.94, 10.71], [-8.57, 4.95, 10.71], [-2.15, 11.12, 12.59], [-8.6, -4.97, 14.49], [-8.63, 4.89, 14.47], [-2.13, 10.86, 16.43], [-2.14, 6.19, 7.03], [-8.56, -2.46, 7.03], [-2.14, 3.71, 8.79], [-2.14, 6.19, 10.71], [-8.57, -2.47, 10.71], [-2.15, 3.72, 12.58], [-2.15, 6.22, 14.51], [-8.58, -2.47, 14.43], [-2.18, 3.94, 16.41], [-2.14, -1.23, 7.03], [-2.14, 8.66, 7.03], [-4.28, 7.42, 8.79], [-2.14, -1.23, 10.71], [-2.14, 8.66, 10.71], [-4.3, 7.42, 12.59], [-2.15, -1.24, 14.45], [-2.15, 8.62, 14.5], [-4.54, 7.52, 16.43], [-7.9, -0.43, 28.81], [-1.48, 6.58, 27.2], [-9.34, 1.22, 25.57], [-7.92, -0.48, 22.14], [-1.48, 6.62, 20.6], [-9.36, 1.42, 18.86], [-8.62, 3.28, 28.81], [-2.19, 10.29, 27.2], [-7.91, -6.2, 25.57], [-8.66, 3.33, 22.28], [-2.2, 10.37, 20.71], [-7.75, -5.99, 18.84], [-7.19, -4.14, 28.81], [-0.77, 2.87, 27.2], [-8.62, -2.49, 25.57], [-7.24, -4.1, 22.14], [-0.8, 2.86, 20.59], [-8.6, -2.48, 18.65], [-5.05, 2.04, 28.81], [-7.19, 1.63, 27.2], [-6.48, 3.69, 25.57], [-5.08, 1.99, 22.28], [-7.24, 1.68, 20.77], [-6.48, 3.7, 19.2], [-5.76, 5.75, 28.81], [-7.91, 5.34, 27.2], [-5.05, -3.72, 25.57], [-5.71, 5.77, 22.28], [-7.86, 5.37, 20.77], [-4.83, -3.8, 18.86], [-4.33, -1.67, 28.81], [-6.48, -2.08, 27.2], [-5.77, -0.02, 25.57], [-4.35, -1.73, 22.17], [-6.44, -2.09, 20.59], [-5.99, 0.02, 18.84], [-2.19, 4.52, 28.81], [-4.34, 4.11, 27.2], [-3.62, 6.17, 25.57], [-2.15, 4.54, 22.14], [-4.36, 4.06, 20.78], [-3.52, 5.93, 18.84], [-2.91, 8.23, 28.81], [-5.05, 7.81, 27.2], [-2.2, -1.25, 25.57], [-2.84, 8.26, 22.18], [-4.99, 7.79, 20.72], [-2.17, -1.24, 18.68], [-1.48, 0.81, 28.81], [-3.62, 0.4, 27.2], [-2.91, 2.46, 25.57], [-1.53, 0.86, 22.17], [-3.68, 0.37, 20.71], [-3.08, 2.33, 18.85]], "relaxed_positions_A": [[-6.42, -1.23, 7.03], [-4.28, -2.46, 7.03], [-6.42, -3.7, 8.79], [-6.43, -1.23, 10.71], [-4.28, -2.47, 10.71], [-6.46, -3.72, 12.6], [-6.4, -1.25, 14.54], [-4.34, -2.46, 14.55], [-6.68, -3.9, 16.48], [-8.56, 2.48, 7.03], [-6.42, 1.25, 7.03], [-8.56, 0.0, 8.79], [-8.57, 2.48, 10.71], [-6.42, 1.24, 10.71], [-8.55, 0.0, 12.6], [-8.55, 2.37, 14.52], [-6.34, 1.22, 14.52], [-8.32, -0.13, 16.49], [-4.28, 2.48, 7.03], [-2.14, 1.25, 7.03], [-4.28, 0.0, 8.79], [-4.28, 2.48, 10.71], [-2.14, 1.24, 10.71], [-4.27, 0.01, 12.6], [-4.22, 2.54, 14.51], [-2.12, 1.25, 14.54], [-4.1, 0.14, 16.47], [-6.42, 6.19, 7.03], [-4.28, 4.95, 7.03], [-6.42, 3.71, 8.79], [-6.43, 6.19, 10.71], [-4.28, 4.95, 10.71], [-6.43, 3.71, 12.57], [-6.53, 6.2, 14.52], [-4.32, 5.04, 14.51], [-6.43, 3.71, 16.21], [-8.56, -4.94, 7.03], [-8.56, 4.95, 7.03], [-10.7, 3.71, 8.79], [-8.57, -4.94, 10.71], [-8.57, 4.95, 10.71], [-2.14, 11.11, 12.6], [-8.62, -4.98, 14.53], [-8.64, 4.87, 14.52], [-2.13, 10.86, 16.47], [-2.14, 6.19, 7.03], [-8.56, -2.46, 7.03], [-2.14, 3.71, 8.79], [-2.14, 6.19, 10.71], [-8.57, -2.47, 10.71], [-2.14, 3.73, 12.59], [-2.15, 6.23, 14.53], [-8.58, -2.47, 14.49], [-2.2, 3.99, 16.46], [-2.14, -1.23, 7.03], [-2.14, 8.66, 7.03], [-4.28, 7.42, 8.79], [-2.14, -1.23, 10.71], [-2.14, 8.66, 10.71], [-4.32, 7.43, 12.6], [-2.16, -1.25, 14.5], [-2.15, 8.62, 14.54], [-4.53, 7.52, 16.47], [-7.9, -0.47, 28.99], [-1.48, 6.54, 27.38], [-9.34, 1.18, 25.75], [-7.92, -0.48, 22.21], [-1.49, 6.62, 20.66], [-9.36, 1.43, 18.93], [-8.62, 3.24, 28.99], [-2.2, 10.24, 27.38], [-7.91, -6.24, 25.75], [-8.64, 3.34, 22.34], [-2.18, 10.36, 20.8], [-7.73, -5.99, 18.9], [-7.19, -4.18, 28.99], [-0.77, 2.83, 27.38], [-8.62, -2.53, 25.75], [-7.21, -4.09, 22.2], [-0.76, 2.85, 20.64], [-8.6, -2.5, 18.7], [-5.05, 2.0, 28.99], [-7.19, 1.59, 27.38], [-6.48, 3.65, 25.75], [-5.07, 2.0, 22.34], [-7.24, 1.67, 20.81], [-6.45, 3.7, 19.27], [-5.76, 5.71, 28.99], [-7.91, 5.3, 27.38], [-5.05, -3.77, 25.75], [-5.69, 5.76, 22.35], [-7.84, 5.38, 20.8], [-4.83, -3.78, 18.93], [-4.33, -1.71, 28.99], [-6.48, -2.12, 27.38], [-5.77, -0.06, 25.75], [-4.34, -1.72, 22.27], [-6.43, -2.07, 20.64], [-6.01, 0.03, 18.9], [-2.19, 4.47, 28.99], [-4.34, 4.06, 27.38], [-3.62, 6.12, 25.75], [-2.13, 4.53, 22.21], [-4.32, 4.05, 20.81], [-3.5, 5.93, 18.9], [-2.91, 8.18, 28.99], [-5.05, 7.77, 27.38], [-2.2, -1.3, 25.75], [-2.83, 8.25, 22.28], [-4.99, 7.79, 20.81], [-2.18, -1.24, 18.72], [-1.48, 0.76, 28.99], [-3.62, 0.35, 27.38], [-2.91, 2.41, 25.75], [-1.52, 0.86, 22.27], [-3.66, 0.37, 20.78], [-3.06, 2.32, 18.88]], "largest_force_eV_per_A": 0.019}, "run_times": ["structure search with the learned potential PET-MAD and D3 (117 atoms): 176 s on 16 vCPUs (Intel Xeon).", "r²SCAN+rVV10 relaxation of a slab in our DFT code, 2 runs (54 to 117 atoms): 67 to 268 s each on 16 vCPUs (Intel Xeon).", "r²SCAN+rVV10 single point of a slab in our DFT code, 2 runs (54 to 117 atoms): 37 to 486 s each on 16 vCPUs (Intel Xeon).", "r²SCAN+rVV10 relaxation of a slab in our DFT code, 3 runs (63 to 117 atoms): 271 to 2,231 s each on 16 vCPUs (AMD EPYC, Intel Xeon).", "r²SCAN+rVV10 single point of a slab in our DFT code, 3 runs (63 to 117 atoms): 555 to 8,512 s each on 16 vCPUs (Intel Xeon)."]}